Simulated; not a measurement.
{"formula": "NaSbO3", "space_group": "Fd-3m", "property": "Mössbauer parameters", "of": {"nucleus": "121Sb"}, "method": {"name": "r²SCAN", "program": "dft", "known_error": "In our tests its isomer shifts missed 16 measured ones by 0.5 mm/s on average, and its quadrupole couplings missed 83 measured ones of various elements, three of them Sb's, by 10% in the median."}, "notes": ["The parameters are for atoms at rest. Velocities are for the γ ray of 37.13 keV. The coupling is eQVzz, for the ground level's tabulated quadrupole moment Q of −543 mb (Stone, IAEA, INDC(NDS)-0833, 2021).", "The isomer shift is against InSb, from the density at the nucleus by a straight line that is fitted to the measured shifts of 16 sites. In our tests that line put InSb itself at +0.47 mm/s, and not at zero. How well it ranks similar crystals hasn't been tested.", "Spin–orbit coupling is left out, which can move the gradients at and beside Sb. In our tests it moved some heavy elements' by next to nothing, and Bi's in Bi₂Se₃ by over half.", "The remaining notes are on the crystal's structure and ground state.", "A real form can lie above another if it is made at high pressure or temperature. DFT can also misrank two forms, as r²SCAN puts rutile above anatase, and hcp Co above bcc.", "The gap in r²SCAN is typically 20 to 30% too narrow, by our tests."], "caution": "The crystal's structure or ground state is in some doubt; see the notes after the results.", "structure": {"origin_choice": 2, "cell": {"a": 10.261}, "sites": [["Na", "16c", 0, 0, 0], ["Sb", "16d", 0.5, 0.5, 0.5], ["O", "48f", 0.4236, 0.125, 0.125]], "relaxed_in": "r²SCAN", "starting_structure": "a calculated one from the Materials Project"}, "values": {"sites": {"Sb": {"isomer_shift_mm_per_s": 8.64, "quadrupole_coupling_mm_per_s": -0.36, "Vzz_1e21_V_per_m2": 0.83, "asymmetry": 0, "Vzz_axis": "along ⟨111⟩"}}}, "ground_state": {"method": "r²SCAN", "program": "dft", "energy_above_hull_meV_per_atom": 40, "magnetic_order": "none"}, "notes_on_the_results": {"notes": ["By Löwdin's projections, Sb's valence shell holds 0.96 s and 1.78 p electrons, of which the p orbital along the axis of Vzz holds 0.60 electrons, and the two across it 0.59 each on average. These counts move charge from anions to cations, so they compare only between sites with like neighbours, and to about 0.03 electron. In our tests an imbalance of under 0.2 electron followed the gradient poorly. In a few test crystals an s electron was worth about −19 mm/s of shift, and a p electron +1.", "The remaining notes are on the crystal's structure and ground state.", "The crystal lies 40 meV per atom above another structure of this formula, a measured one (COD 9005220) in space group R-3."]}, "run_times": {"this_property": ["r²SCAN single point with electric field gradients (20 atoms, 5×5×5 k-mesh): 7 s on 4 vCPUs (AMD EPYC).", "r²SCAN single point (20 atoms, 5×5×5 k-mesh): 10 s on 4 vCPUs (AMD EPYC).", "Together these used 68 vCPU-seconds."]}}